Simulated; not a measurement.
{"formula": "Ba3In3Al2", "space_group": "Cmcm", "property": "Bader charges", "method": {"name": "r²SCAN, with Bader's analysis of the density", "program": "our DFT code", "known_error": "In our tests on over 100 crystals, our DFT code's and VASP's mean charges of an element differed by 0.01 e in the median, and by about 0.3 e at most, in perchlorates, where our DFT code's match a calculation with all the electrons."}, "notes": ["Sites are numbered by element in the order of the structure's list, and are given only where an element's atoms differ by 0.05 e or more.", "A Bader charge is not an oxidation state: in a salt it's usually smaller, and in an alloy it also counts how the atoms share the space.", "Our own script averages the atoms' charges, and gives any maximum of the density on a bond between two like atoms of a non-metal or metalloid to those atoms.", "Electrons between the atoms, as in an electride, count as an atom's unless the density has a maximum there."], "structure": {"cell": {"a": 5.036, "b": 12.347, "c": 16.937}, "sites": [["Ba", "4c", 0, 0.1208, 0.25], ["Ba", "8f", 0, 0.4135, 0.1067], ["In", "4c", 0, 0.8215, 0.25], ["In", "8f", 0, 0.1284, 0.0331], ["Al", "8f", 0, 0.2889, 0.5979]], "relaxed_in": "r²SCAN", "starting_structure": "a calculated one from the Alexandria database"}, "values": {"mean_charges_e": {"Ba": 1.14, "In": -1.01, "Al": -0.2}, "charges_of_unlike_sites_e": {"In1": -1.3, "In2": -0.87}, "mean_basin_volumes_Å3": {"Ba": 31.1, "In": 38.7, "Al": 27.0}}, "ground_state": {"method": "r²SCAN", "program": "our DFT code", "energy_above_hull_meV_per_atom": 18, "magnetic_order": "none"}, "run_times": {"this_property": ["Our DFT code, r²SCAN single point with Bader charges (16 atoms, 160 k-points): 17 s on 16 vCPUs (AMD EPYC)."]}}